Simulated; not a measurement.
{"formula": "Mg2Pd4InSb", "space_group": "R-3m", "property": "plasma frequency and Fermi velocity", "method": {"name": "r²SCAN", "program": "The DFT code and BoltzTraP2 26.3.1", "known_error": "In our tests on 28 metals, its plasma frequencies missed the measured ones by 13% in the median and were mostly too high, most of all in the magnets Fe and FeSn, at 1.7 and 2.6 times the measured."}, "notes": ["BoltzTraP2 interpolated the bands from 396 irreducible k-points. The sums over the Fermi surface are at 300 K, without spin–orbit coupling. The plasma frequency is Drude's, unscreened. All electrons are taken to have one mean free path λ, which isn't calculated. Correlations that make electrons heavier are left out."], "values": {"plasma_frequency_eV": 6.18, "rms_fermi_velocity_1e5_m_per_s": 8.59, "resistivity_times_mean_free_path_1e-16_ohm_m2": 11.6, "lowest_plasma_frequency_eV": 5.8, "highest_plasma_frequency_eV": 6.37, "resistivity_times_mean_free_path_along_best_axis_1e-16_ohm_m2": 10.9, "resistivity_times_mean_free_path_along_worst_axis_1e-16_ohm_m2": 13.0}, "structure": {"cell": {"a": 4.565, "c": 22.333}, "sites": [["Mg", "6c", 0, 0, 0.2517], ["Pd", "6c", 0, 0, 0.1257], ["Pd", "6c", 0, 0, 0.3751], ["In", "3a", 0, 0, 0], ["Sb", "3b", 0, 0, 0.5]], "relaxed_in": "r²SCAN", "starting_structure": "a calculated one from the Alexandria database"}, "ground_state": {"method": "r²SCAN", "program": "dft", "energy_above_hull_meV_per_atom": 10, "magnetic_order": "none"}, "notes_on_the_results": {"notes": ["The plasma frequency is 6.37 eV in the ab plane and 5.80 along c, with a root mean square of 6.18. On their own k-mesh, these sums have 0.33 states per eV and atom at the Fermi level.", "The resistivity times λ is 10.9 × 10⁻¹⁶ Ω m² in the ab plane and 13.0 along c, with a harmonic mean of 11.6."]}, "run_times": {"this_property": ["r²SCAN single point with band energies (8 atoms, 392 k-points, bands at 58 k-points): 15 s on 4 vCPUs (AMD EPYC).", "r²SCAN single point with band energies, 4 runs (8 atoms, 392 k-points): from 10 s (bands at 169 k-points) to 14 s (bands at 320 k-points) on 16 vCPUs (AMD EPYC), summing to 51 s.", "BoltzTraP2, band interpolation and Boltzmann transport, 3 runs (8 atoms, 5 bands): from 9 s (58 irreducible k-points) to 13 s (396 irreducible k-points) on 4 vCPUs (AMD EPYC), summing to 33 s.", "Together these used 17 vCPU-minutes."]}}